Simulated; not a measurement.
{"formula": "Na2C2", "space_group": "I4_1/acd", "property": "refractive index and optical absorption", "method": {"name": "r²SCAN by independent particles, moved to HSE06's gap, without excitons, local fields, phonons or spin–orbit coupling", "program": "dft", "known_error": "In our tests on 54 crystals with direct gaps over 1.2 eV, it missed the refractive index measured below the gap by 3% on average, while Abbe numbers were about a quarter too high, and absorption near the edge was often only half the measured."}, "notes": ["Local fields, which are strong in a molecule or a molecular ion, would lower the index most along its bonds, and can halve the birefringence.", "Coordinates of k are in the reciprocal axes of the conventional cell.", "The remaining notes are on the crystal's structure and ground state.", "The gap in r²SCAN is typically 20 to 30% too narrow, by our tests."], "values": {"refractive_index_at_long_wavelengths": 1.63, "electronic_permittivity": 2.64, "refractive_index_at_589_nm": 1.66, "refractive_index_at_589_nm_by_polarisation": {"across c": 1.69, "along c": 1.58}, "birefringence_at_long_wavelengths": 0.107, "birefringence_at_589_nm": 0.116, "abbe_number": 29, "onset_of_direct_absorption_at_1_per_μm_eV": 5.17, "onset_above_band_gap_eV": 0.49, "onset_of_direct_absorption_at_10_per_μm_eV": 5.89, "direct_absorption_at_589_nm_per_μm": 0, "efficiency_of_an_ideal_solar_cell_0.5_μm_thick_by_direct_absorption_percent": 0.0}, "structure": {"origin_choice": 2, "cell": {"a": 6.721, "c": 12.523}, "sites": [["Na", "16e", 0.1864, 0, 0.25], ["C", "16f", 0.0659, 0.3159, 0.125]], "relaxed_in": "r²SCAN", "starting_structure": "a measured one from the Crystallography Open Database"}, "ground_state": {"method": "r²SCAN", "program": "dft", "energy_above_hull_meV_per_atom": 115, "magnetic_order": "none"}, "notes_on_the_results": {"notes": ["Every transition is moved up by 0.99 eV, which makes the least direct gap 4.81 eV, as in HSE06. The band gap in HSE06 is 4.68 eV, and without phonons nothing is absorbed between the two.", "The transition across r²SCAN's least direct gap, at a point near k = (0, 0, 0.83), is weak: its Kane energy 2|p|²/m is 0.02 eV, as a mean over polarisations (0.00 across c and 0.05 along c). That is summed over the 2 transitions within about 0.03 eV of the lowest. The first transition at that point whose mean Kane energy is 1 eV or more lies 0.99 eV higher.", "Direct absorption that is under 1 per μm, but can still matter in a thick piece, begins at the least direct gap of 4.81 eV.", "Some polarisation reaches 1 per μm at 5.03 eV, and at 5.55 eV all of them do, a spread of 0.52 eV. By axis, it is first reached at 5.55 eV across c and 5.03 eV along c.", "Up to 12 eV, the mean ε₂, smoothed, has peaks of 4.3 at 7.1 eV, 4.3 at 8.1 eV and 3.1 at 10.5 eV.", "The onsets share the error of HSE06's gap. In our tests on crystals other than halides to which it gave 4 to 6 eV, HSE06 missed 14 measured band gaps by 0.4 eV on average, nearly always too narrow, and 28 edges of absorption by as much, either way."]}, "run_times": {"this_property": ["HSE06 single point with band energies (16 atoms, 16 k-points, bands at 4 k-points): 12 s on 16 vCPUs (AMD EPYC).", "r²SCAN single point with independent-particle optics, 2 runs (16 atoms, 75 k-points): 10 s (1 k-point for the optics, 31 empty bands) and 78 s (57 empty bands) on 4 vCPUs (AMD EPYC).", "Together these used 9.1 vCPU-minutes."]}}